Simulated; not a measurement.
{"formula": "Ba(AsF6)2", "space_group": "P1", "property": "point defect", "of": {"defect": "As vacancy", "site_is_one_of": [["As", "1a", 0.4859, 0.5433, 0.2646], ["As", "1a", 0.9002, 0.6747, 0.7371]]}, "method": {"name": "r²SCAN+rVV10 supercell at one k-point, searched from several starting structures in PBEsol, corrected for its size, and set against HSE06's band edges", "program": "VASP 6.6.1, with our DFT code for the band edges and the permittivity, and pydefect 0.10.1 for the correction"}, "notes": ["Charges from +3 to −5 were calculated, in a supercell of 60 atoms whose images lie 9.8 Å apart. There, at one mean-value k-point, away from Γ, VASP relaxed 50 defect structures with PBEsol, and then, with r²SCAN+rVV10, the best at each charge that the defect held. A relaxation stops, often at its first step in the second functional, once it is predicted to gain under 4 meV more in the first or 8 meV in the second, and that gain is counted. One that runs out of steps may have up to 50 meV left. The size correction (after Kumagai and Oba) uses a static permittivity of 3.8 to 4.9 by axis.", "Only the nearest neighbours are listed, so longer bonds may be left out.", "The remaining notes are on the crystal's structure and ground state.", "The gap of a halide in r²SCAN+rVV10 is typically 25 to 35% too narrow, by our tests."], "caution": "Some of these results are doubtful; see the notes after them.", "values": {"stable_charges": null, "transition_levels": null, "formation_energy_with_fermi_level_at_valence_band_top_eV": null, "formation_energy_with_fermi_level_in_mid_gap_eV": null}, "structure": {"cell": {"a": 4.907, "b": 5.307, "c": 9.556, "alpha": 76.6, "beta": 74.54, "gamma": 62.52}, "sites": [["Ba", "1a", 0, 0, 0], ["As", "1a", 0.4859, 0.5433, 0.2646], ["As", "1a", 0.9002, 0.6747, 0.7371], ["F", "1a", 0.0508, 0.512, 0.9065], ["F", "1a", 0.1001, 0.8836, 0.7138], ["F", "1a", 0.0845, 0.7476, 0.2861], ["F", "1a", 0.2105, 0.407, 0.652], ["F", "1a", 0.4546, 0.4612, 0.0965], ["F", "1a", 0.4509, 0.2412, 0.3538], ["F", "1a", 0.5191, 0.8523, 0.1496], ["F", "1a", 0.5228, 0.6446, 0.4104], ["F", "1a", 0.5892, 0.9331, 0.8489], ["F", "1a", 0.6913, 0.4653, 0.7942], ["F", "1a", 0.7356, 0.8453, 0.5885], ["F", "1a", 0.8889, 0.3548, 0.2093]], "relaxed_in": "r²SCAN+rVV10", "starting_structure": "a guess, made by putting other elements into another crystal's structure, and relaxing or resizing it with learned potentials"}, "ground_state": {"method": "r²SCAN+rVV10", "program": "our DFT code", "energy_above_hull_meV_per_atom": 0, "magnetic_order": "none"}, "notes_on_the_results": {"notes": ["The band edges are HSE06's, by our DFT code, 8.1 eV apart. Aligned by the mean electrostatic potential, HSE06's valence-band top lies 1.18 eV below r²SCAN+rVV10's, and its conduction-band bottom 0.56 eV above r²SCAN+rVV10's, whose gap is 6.32 eV with the supercell's settings. Unless it is said below, a deep level stays put while those edges move, so its depth changes by that edge's shift.", "The defect's levels aren't settled, since at a charge of +3 and −5 a run didn't finish or didn't settle, and at a charge of −3 the whole cell rearranged. Started from the same rearrangement, the perfect supercell gains nothing that matters in PBEsol, so the rearrangement is the defect's own, and reaches too far for this cell.", "The study goes on without counting those runs of the defect, so none of the numbers below is settled. That leaves no calculated state at a charge of +3, −3 and −5, though one there may be stable. It may lie far lower, so any formation energy below may be far too high, and any charge beyond those that were calculated is a guess. As the Fermi level rises through the gap, the defect's charge goes from +2 to 0, then −2. (+2/0) lies 1.18 eV above the valence-band top and 6.87 eV below the conduction-band bottom. It takes more than one electron at once (negative U), and there the charge +1 lies 0.33 eV higher. (0/−2) lies 3.71 eV above the valence-band top and 4.35 eV below the conduction-band bottom. It takes more than one electron at once (negative U), and there the charge −1 lies 0.51 eV higher.", "At a charge of −2, with one unpaired electron and 73% of the atoms' spin on one F, one F atom nearby moves 1.6 Å, into the empty site, and then has 2 F at 1.60 to 1.85 Å, while 2 other F atoms move 0.8 to 0.9 Å away from the site. At a charge of 0, with one unpaired electron and 92% of the atoms' spin on one F, one F atom nearby moves 2.7 Å, into the empty site, and then has 1 F at 1.56 Å, while one other F atom moves 1.8 Å, and 4 atoms have between them formed 2 F–F bonds of 1.42 to 1.56 Å. At a charge of +2, with one unpaired electron and 74% of the atoms' spin on one F, one F atom nearby moves 1.9 Å, and then has 2 F at 1.61 to 1.72 Å, while 2 other F atoms move 1.2 to 1.7 Å, and 5 atoms have between them formed 3 F–F bonds of 1.45 to 1.61 Å.", "Formation energy, not settled: 6.43 eV with the Fermi level in mid-gap (4.71 eV at the valence-band top and −1.62 eV at the conduction-band bottom), under the conditions of growth that favour the defect most, with a chemical potential, counted from the element at 0 K, of −8.61 eV for As, in equilibrium with F₂ gas at 1000 K and 1 bar and solid Ba(AsF₆)F (structure by analogy). Under the conditions that favour it least, it costs 6.33 eV more. Where the energy is below zero, the defect would form until it had moved the Fermi level.", "At a charge of +2 the defect can capture an electron from the conduction-band bottom, which frees 6.55 eV. Its luminescence isn't settled, since its levels aren't, so these numbers are only for information. The atoms then move, by 12.2 amu^½ Å in mass-weighted distance, and give 1.99 eV to phonons, so the emission peaks at 4.56 eV. Of that relaxation, 0.38 eV is the correction for the cell's size, mostly for the ions' polarisation beyond it. The motion and its forces are only those within the cell. By the forces that set off that motion, the phonons' mean energy is 38 meV, and so the Huang–Rhys factor is 53. That makes the band 0.64 eV wide at half its height in the cold, and 0.82 eV at 300 K. The two states' parabolas cross 2.6 eV up, which is the classical barrier to capture without light. Any error in HSE06's gap passes into these energies. This capture is at the level (+2/+1), 1.51 eV above the valence-band top and 6.55 eV below the conduction-band bottom. That isn't among the levels above, since the state at a charge of +1 misses being stable by 0.33 eV where it comes nearest. In that state, one F atom nearby moves 1.8 Å, and then has 1 F at 1.57 Å, while 5 other F atoms move 0.9 to 1.4 Å, and 5 atoms have between them formed 3 F–F bonds of 1.46 to 1.66 Å.", "At a charge of +3, +2, +1, −1, −3 and −5 at least one starting structure didn't settle, or rearranged the whole cell, and is left out. It didn't settle on every site, so a lower one may have been missed. At a charge of −3 or above, the vacancy's holes can bond the anions around it in many ways. So further starting structures brought those anions together, or moved one towards the empty site. The most promising new structures, if any, were also relaxed in r²SCAN+rVV10, and count where it finds them clearly lower. A still lower one isn't ruled out.", "These further numbers aren't settled. A state at a charge of −3 isn't counted, since the whole cell rearranged. If it is counted, then by r²SCAN+rVV10's own states, at +2, +1, 0, −1, −2 and −3, (−2/−3) lies 3.79 eV above the valence-band top. The formation energy in mid-gap is then 6.19 eV, under the conditions of growth that favour the defect most."], "on_the_method": {"known_error": "This sort of defect wasn't checked systematically, but donors' levels deeper than 0.1 eV were 0.4 eV from measured ones on average, and anion vacancies' 0.6 eV; formation energies were 0.5 eV off for Schottky and Frenkel pairs, nearly all in halides, and a like calculation of neutral oxygen vacancies was 0.8 eV off."}}, "run_times": {"this_property": ["Our DFT code, r²SCAN single point (15 atoms, 60 k-points): 22 s on 4 vCPUs (AMD EPYC).", "Our DFT code, r²SCAN single point (15 atoms, 192 k-points): 12 s on 16 vCPUs (AMD EPYC).", "Our DFT code, r²SCAN single point with band energies, 2 runs (15 atoms, 60 k-points): 9 s (bands at 52 k-points) and 17 s (bands at 176 k-points) on 16 vCPUs (AMD EPYC).", "Our DFT code, HSE06 single point with band energies (15 atoms, 24 k-points, bands at 2 k-points): 84 s on 16 vCPUs (AMD EPYC).", "Our DFT code, r²SCAN single point with band energies (15 atoms, 96 k-points, bands at 4 k-points): 11 s on 16 vCPUs (AMD EPYC).", "Our DFT code, r²SCAN DFPT Γ-point phonons, permittivity and Born charges with their ground state (15 atoms, 60 k-points, further k-points of its own for the field's response): 45 s on 16 vCPUs (AMD EPYC).", "pydefect, finite-size charge corrections, 34 runs: 2 to 4 s each on 4 vCPUs, summing to 76 s.", "Its runs, timed or not, include those on the perfect crystal, and any on an element, but not those behind its hull of competing phases."]}}